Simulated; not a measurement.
{"formula": "Nb6WMo5", "space_group": "Immm", "property": "plasma frequency and Fermi velocity", "method": {"name": "r²SCAN", "program": "The DFT code and BoltzTraP2 26.3.1", "known_error": "In our tests on 28 metals, its plasma frequencies missed the measured ones by 13% in the median and were mostly too high, most of all in the magnets Fe and FeSn, at 1.7 and 2.6 times the measured."}, "notes": ["BoltzTraP2 interpolated the bands from 3306 irreducible k-points. The sums over the Fermi surface are at 300 K, without spin–orbit coupling. The plasma frequency is Drude's, unscreened. All electrons are taken to have one mean free path λ, which isn't calculated. Correlations that make electrons heavier are left out."], "values": {"plasma_frequency_eV": 7.74, "rms_fermi_velocity_1e5_m_per_s": 8.33, "resistivity_times_mean_free_path_1e-16_ohm_m2": 7.14, "lowest_plasma_frequency_eV": 7.27, "highest_plasma_frequency_eV": 8.19, "resistivity_times_mean_free_path_along_best_axis_1e-16_ohm_m2": 6.42, "resistivity_times_mean_free_path_along_worst_axis_1e-16_ohm_m2": 8.09}, "structure": {"cell": {"a": 4.555, "b": 6.439, "c": 13.663}, "sites": [["Nb", "4g", 0, 0.2508, 0], ["Nb", "8l", 0, 0.2496, 0.333], ["W", "2b", 0, 0.5, 0.5], ["Mo", "2c", 0.5, 0.5, 0], ["Mo", "4i", 0, 0, 0.166], ["Mo", "4j", 0.5, 0, 0.3331]], "relaxed_in": "r²SCAN", "starting_structure": "a calculated one from the Alexandria database"}, "ground_state": {"method": "r²SCAN", "program": "dft", "energy_above_hull_meV_per_atom": 7, "magnetic_order": "none"}, "notes_on_the_results": {"notes": ["The plasma frequency is 8.19 eV along b, 7.73 along c and 7.27 along a, with a root mean square of 7.74. On their own k-mesh, these sums have 0.55 states per eV and atom at the Fermi level.", "The resistivity times λ is 6.42 × 10⁻¹⁶ Ω m² along b, 7.10 along c and 8.09 along a, with a harmonic mean of 7.14."]}, "run_times": {"this_property": ["r²SCAN single point with band energies, 12 runs (12 atoms, 240 k-points): from 12 s (bands at 77 k-points) to 39 s (bands at 1,102 k-points) on 16 vCPUs (AMD EPYC), summing to 5.0 min.", "BoltzTraP2, band interpolation and Boltzmann transport, 4 runs (12 atoms): from 8 s (12 bands, 77 irreducible k-points) to 21 s (14 bands, 1,178 irreducible k-points) on 4 vCPUs (Intel Xeon), summing to 61 s.", "BoltzTraP2, band interpolation and Boltzmann transport (12 atoms, 14 bands, 3,306 irreducible k-points): 65 s on 32 vCPUs (AMD EPYC).", "Together these used 2.0 vCPU-hours."]}}